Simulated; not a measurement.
{"formula": "Mg3AsN", "space_group": "R-3c", "property": "elastic stiffness", "method": {"name": "r²SCAN, from the stresses under small strains with the atoms relaxed, at 0 K", "program": "dft", "known_error": "In our tests of r²SCAN on semiconductors and insulators without moments, the bulk modulus was typically 6% from the measured one (167 crystals), and the shear modulus 4%, mostly too high (57)."}, "notes": ["The remaining notes are on the crystal's structure and ground state.", "The gap in r²SCAN is typically 20 to 30% too narrow, by our tests."], "caution": "Some of these results are doubtful; see the notes after them.", "structure": {"cell": {"a": 5.955, "c": 14.539}, "sites": [["Mg", "18e", 0.4728, 0, 0.25], ["As", "6a", 0, 0, 0.25], ["N", "6b", 0, 0, 0]], "relaxed_in": "r²SCAN", "starting_structure": "a calculated one from the Alexandria database"}, "values": {"bulk_modulus_GPa": null, "shear_modulus_GPa": null, "young_modulus_GPa": null, "poisson_ratio": null, "elastically_stable": null, "elastic_constants_GPa": null, "density_g_per_cm3": 3.61}, "ground_state": {"method": "r²SCAN", "program": "dft", "energy_above_hull_meV_per_atom": 0, "magnetic_order": "none"}, "notes_on_the_results": {"notes": ["Two cells with opposite strains lie on average 0.15 meV per atom lower than they would if their stress were linear in the strain, so the stresses give no reliable elastic constants. That happens where the structure is a shallow saddle at 0 K, so that a small strain of either sign tips its atoms off their places.", "A linear fit to the stresses all the same gives, in GPa, C₁₁ = 172, C₁₂ = 60.4, C₁₃ = 42.4, C₃₃ = 206, C₄₄ = 68.3, C₁₄ = 24.4 (atoms relaxed under strains of about 1%, x along a and y in the plane of a and b). Hill's mean of those gives a bulk modulus of 93.3 GPa and a shear modulus of 60.5 GPa. These numbers may be far off, and don't count as results."]}, "run_times": {"this_property": ["r²SCAN relaxation in a fixed cell for the elastic constants, 4 runs (10 atoms, 5×5×5 k-mesh): from 12 s (7 steps) to 21 s (6 steps) on 16 vCPUs (Intel Xeon), summing to 63 s.", "r²SCAN relaxation in a fixed cell for the elastic constants (10 atoms, 5×5×5 k-mesh, 1 step): 13 s on 4 vCPUs (Intel Xeon).", "Together these used 18 vCPU-minutes."]}}